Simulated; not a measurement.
{"formula": "K2CrSnBr6", "space_group": "P2_1/c", "property": "Bader charges", "method": {"name": "r²SCAN+U+rVV10 (U = 1 eV on Cr), with Bader's analysis of the density", "program": "our DFT code", "known_error": "In our tests on over 100 crystals, our DFT code's and VASP's mean charges of an element differed by 0.01 e in the median, and by about 0.3 e at most, in perchlorates, where our DFT code's match a calculation with all the electrons."}, "notes": ["A Bader charge is not an oxidation state: in a salt it's usually smaller, and in an alloy it also counts how the atoms share the space.", "Our own script averages the atoms' charges, and gives any maximum of the density on a bond between two like atoms of a non-metal or metalloid to those atoms.", "The values leave out spin–orbit coupling.", "The remaining notes are on the crystal's structure and ground state.", "In our tests on five chlorides and bromides, the gap in r²SCAN with a U was up to 1.5 eV too narrow.", "r²SCAN+U+rVV10 can choose the wrong magnetic order, or give one to a crystal that really has none."], "caution": "The crystal's structure or ground state is in some doubt; see the notes after the results.", "values": {"mean_charges_e": {"K": 0.85, "Cr": 1.3, "Sn": 1.2, "Br": -0.7}, "mean_basin_volumes_Å3": {"K": 21.4, "Cr": 12.5, "Sn": 23.1, "Br": 38.3}}, "structure": {"cell": {"a": 7.367, "b": 7.975, "c": 12.963, "beta": 125.85}, "sites": [["K", "4e", 0.2162, 0.0903, 0.7512], ["Cr", "2a", 0, 0, 0], ["Sn", "2d", 0.5, 0, 0.5], ["Br", "4e", 0.1211, 0.1995, 0.4461], ["Br", "4e", 0.2531, 0.6801, 0.4521], ["Br", "4e", 0.3408, 0.0234, 0.2311]], "relaxed_in": "r²SCAN+U+rVV10 (U = 1 eV on Cr)", "starting_structure": "a calculated one from the Alexandria database"}, "ground_state": {"method": "r²SCAN+U+rVV10", "program": "our DFT code", "energy_above_hull_meV_per_atom": 29, "magnetic_order": "ferromagnetic", "kind_of_order_is_decided_in_this_method": false}, "notes_on_the_results": {"notes": ["The remaining notes are on the crystal's structure and ground state.", "The magnetic order is undecided, since the lowest states are too close to rank with confidence. The spins lie 7.4 Å or more apart and hardly couple, so they would be paramagnetic at all but the lowest temperatures.", "The gap depends on the order: in r²SCAN+U+rVV10 and on the same k-points, another state, with opposed spins and no net moment, has a gap that is 0.22 eV wider."]}, "run_times": {"this_property": ["Our DFT code, r²SCAN+U+rVV10 single point with Bader charges (20 atoms, 72 k-points, spin-polarised): 79 s on 16 vCPUs (Intel Xeon)."]}}